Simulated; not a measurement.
{"formula": "NaAlO2", "space_group": "Pna2_1", "property": "surface energy and band edges", "of": {"face": "(1 0 0)", "termination": "O, with NaAl at 0.31 Å beneath it as cut"}, "method": {"name": "r²SCAN on a slab, with HSE06 for the band edges that are marked so", "program": "dft", "known_error": "In our tests on ten faces, ionisation energies were on average 0.4 eV off in HSE06 and 0.8 in r²SCAN, and up to 1.1 and 1.7 too low (MgO), and seven faces' affinities 0.3 and 0.4 eV off on average, and up to 0.9 and 1.2; the surface energy is untested."}, "notes": ["The band edges are the crystal's own, and leave out the face's states in the gap.", "The cut breaks 5.5 Al–O (1.77 Å) and 5.5 Na–O (2.31 Å) bonds per nm², for the two new faces together.", "The slab is bare and stoichiometric. A learned potential (PET-OMat) chose its cut and starting positions, from which r²SCAN relaxed it, with its middle held. A reconstruction may have been missed.", "The remaining notes are on the crystal's structure and ground state.", "The gap in r²SCAN is typically 20 to 30% too narrow, by our tests."], "caution": "Some of these results are doubtful; see the notes after them.", "values": {"surface_energy_J_per_m2": 1.44, "ionisation_energy_eV": 6.38, "electron_affinity_eV": 1.75, "ionisation_energy_hse06_eV": 7.15, "electron_affinity_hse06_eV": 1.47, "gap_at_face_eV": 2.95, "filled_surface_states_above_valence_top_eV": 1.41, "empty_surface_states_below_conduction_bottom_eV": 0.27, "tensile_surface_stress_averaged_over_directions_N_per_m": -0.4, "outer_atoms_move_out_from_slab_middle_A": {"O": -0.09}}, "structure": {"cell": {"a": 5.388, "b": 7.007, "c": 5.202}, "sites": [["Na", "4a", 0.0674, 0.1227, 0], ["Al", "4a", 0.0621, 0.6259, 0.0174], ["O", "4a", 0.0333, 0.5785, 0.3487], ["O", "4a", 0.1229, 0.1728, 0.4454]], "relaxed_in": "r²SCAN", "starting_structure": "a calculated one from the Materials Project", "slab": {"atoms": 48, "thickness_A": 16.2, "surface_cell": {"a": 5.2, "b": 7.01, "gamma": 90.0}}}, "ground_state": {"method": "r²SCAN", "program": "dft", "energy_above_hull_meV_per_atom": 0, "magnetic_order": "none"}, "notes_on_the_results": {"notes": ["The surface stress isn't converged with thickness: a thinner slab gives -1.1 N/m."]}, "run_times": {"this_property": ["The learned potential PET-OMat, first guess at the structure, which DFT may not use (16 atoms): 9 s on 4 vCPUs (AMD EPYC).", "The learned potential PET-OMat, screening and relaxations of candidate slabs, 3 runs (at most 128 atoms): from 61 s (1 face) to 11 min (12 faces) on 16 vCPUs, summing to 15 min.", "r²SCAN relaxation in a fixed cell, 2 runs (cell with vacuum, 6 steps): 49 s (32 atoms, 12 k-points) and 50 s (48 atoms, 8 k-points) on 4 vCPUs (Intel Xeon 6975P-C).", "r²SCAN relaxation in a fixed cell, 6 runs (cell with vacuum): from 12 s (32 atoms, 12 k-points, 4 steps) to 36 s (80 atoms, 8 k-points, 7 steps) on 16 vCPUs (Intel Xeon), summing to 2.2 min.", "r²SCAN single point, 12 runs: from 7 s (16 atoms, 60 k-points) to 77 s (48 atoms, 12 k-points, cell with vacuum) on 4 vCPUs, summing to 5.4 min.", "r²SCAN single point, 3 runs (cell with vacuum): from 21 s (48 atoms, 16 k-points) to 28 s (80 atoms, 12 k-points) on 16 vCPUs (Intel Xeon), summing to 70 s.", "r²SCAN single point with band energies, 4 runs (cell with vacuum): from 36 s (48 atoms, 16 k-points, bands at 28 k-points) to 78 s (80 atoms, 12 k-points, bands at 22 k-points) on 16 vCPUs (Intel Xeon), summing to 3.7 min.", "r²SCAN single point with band energies, 2 runs (16 atoms, bands at 1 k-point): 6 s (36 k-points) and 7 s (32 k-points) on 4 vCPUs (Intel Xeon).", "HSE06 single point with band energies (16 atoms, 36 k-points, bands at 1 k-point): 10 s on 16 vCPUs (AMD EPYC).", "HSE06 single point, 4 runs (cell with vacuum): from 24 s (32 atoms, 9 k-points) to 73 s (48 atoms, 6 k-points) on 16 vCPUs (Intel Xeon), summing to 3.2 min.", "Together these used 7.2 vCPU-hours.", "These runs were for 4 cuts of its faces together."]}}